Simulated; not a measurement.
{"formula": "YNb2Ga2", "space_group": "I4/mmm", "property": "orbital make-up of the electronic states", "method": {"name": "r²SCAN, with Löwdin's projections of the states", "program": "our DFT code", "known_error": "In our tests on 61 crystals, our DFT code and VASP agreed within 0.05 eV on a centre and 1 point on a share nine times in ten, but another choice of orbitals often changes a share by 10 to 60% of itself, and typically moves a centre by 0.1 eV, or by 0.3 for an early metal's d and 0.7 for a metal's p."}, "notes": ["Our DFT code projects the states on free atoms' orbitals, made orthogonal by Löwdin's method, and our own script averages over energy, so counts and shares are approximate.", "A shell's centre is the mean energy of the middle 80% of its filled states, over all its element's atoms, and its marks are the means around their 10% and 90% points. Its count includes its share of the bonds, so a formally empty shell has one too.", "Energies are from the Fermi level, and states are counted down to −17 eV. A shell may have gaps between its marks, so its centre is a mean and needn't be a level. Weight in a distant band can pull a mark far out, and the centre too.", "Densities of states are of both spins, and are converged to about 5%, except beside narrow peaks and in dips. Those at the Fermi level are averaged over about 0.1 eV, so beside a steep edge they take in its tail.", "The rest of the states lies in shells that aren't named, such as most elements' outer s, or in no orbital, as between the atoms. Most metals' empty p shells aren't projected on, so their neighbours' counts and shares take in part of that weight.", "The d shell of Y is wide enough to take in part of the neighbours' states, so its weight in the filled states and at the Fermi level can be too high."], "structure": {"cell": {"a": 3.97, "c": 12.453}, "sites": [["Y", "2a", 0, 0, 0], ["Nb", "4d", 0, 0.5, 0.25], ["Ga", "4e", 0, 0, 0.4015]], "relaxed_in": "r²SCAN", "starting_structure": "a calculated one from the Alexandria database"}, "values": {"filled_shells": {"Y 4d": {"electrons_per_atom": 2.0, "centre_eV": -1.67, "lower_mark_eV": -6.2, "upper_mark_eV": -0.3}, "Nb 4d": {"electrons_per_atom": 4.3, "centre_eV": -1.5, "lower_mark_eV": -3.9, "upper_mark_eV": -0.3}, "Ga 4s": {"electrons_per_atom": 1.0, "centre_eV": -6.63, "lower_mark_eV": -8.1, "upper_mark_eV": -3.8}, "Ga 4p": {"electrons_per_atom": 2.3, "centre_eV": -2.06, "lower_mark_eV": -5.0, "upper_mark_eV": -0.5}}, "states_at_the_fermi_level_per_eV_per_atom": 1.02, "mean_states_per_eV_per_atom_in_ranges_from_the_fermi_level": {"−1.5 to 0 eV": 1.1, "−0.3 to 0 eV": 1.03, "0 to 0.3 eV": 0.59, "0 to 1.5 eV": 0.38}, "shares_at_the_fermi_level_percent": {"Nb 4d": 64, "Ga 4p": 16, "Y 4d": 12, "Ga 4s": 2, "the rest": 6}, "states_at_the_fermi_level_per_eV_per_atom_of_its_element": {"Y 4d": 0.6, "Nb 4d": 1.63, "Ga 4s": 0.056, "Ga 4p": 0.41}}, "ground_state": {"method": "r²SCAN", "program": "our DFT code", "energy_above_hull_meV_per_atom": 85, "magnetic_order": "none"}, "notes_on_the_results": {"notes": ["Within 1.5 eV of the Fermi level the density of states, per eV and atom and averaged over about 0.1 eV, is highest (1.46) at −0.95 eV. It stays above half of that from −1.83 to +0.08 eV, which reaches beyond those 1.5 eV. Within 1.5 eV of the Fermi level it is lowest (0.27) at +0.55 eV."]}, "run_times": {"this_property": ["Our DFT code, r²SCAN single point with density of states (5 atoms, 9×9×9 k-mesh, 17×17×17 k-mesh for the density of states): 34 s on 4 vCPUs (AMD EPYC)."]}}